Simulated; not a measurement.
{"formula": "Na2CaP4O12", "space_group": "P4/nbm", "property": "Seebeck coefficient against doping and temperature", "of": {"carriers": "electrons"}, "method": {"name": "Boltzmann equation at a constant relaxation time, on r²SCAN's bands with spin–orbit coupling", "program": "The DFT code and BoltzTraP2 26.3.1", "known_error": "In our only tests with gaps over 1 eV in r²SCAN, on three oxides and TiCoSb, whose gaps reach 2.2 eV, it fell short of all 14 measured coefficients, typically by a third. Our checks add no k-points between the lines that a note describes, so a value can occasionally be off by several times what they show, above all where many bands cross near an edge, as in a supercell."}, "notes": ["Each mass is that of one parabolic band with as many electrons and the same conductivity or Seebeck coefficient.", "The values without an axis are for grains of all orientations side by side.", "While one sign of carrier conducts, the coefficient depends on how the relaxation time changes with energy, and not on its length. The second set of values has scattering in proportion to the density of states, which in doped crystals missed measurements by more, nearly always falling short, and sometimes had the wrong sign.", "The highest power factor is sought among the dopings of 10¹⁷ to 10²¹ per cm³ that give the coefficient the carriers' own sign, and leave the Fermi level within 0.5 eV of the gap.", "Doping only moves the Fermi level in the static crystal's bands, which is crude at 10²¹ per cm³. Phonon drag and polarons are left out, and whether the crystal can be so doped or so heated isn't calculated.", "The remaining notes are on the crystal's structure and ground state.", "The gap in r²SCAN is typically 20 to 30% too narrow, by our tests."], "caution": "Some of these results are doubtful; see the notes after them.", "structure": {"origin_choice": 2, "cell": {"a": 9.645, "c": 4.95}, "sites": [["Na", "4e", 0, 0, 0], ["Ca", "2a", 0.25, 0.25, 0], ["P", "8l", 0.5319, 0.25, 0.5], ["O", "8m", 0.1369, 0.8631, 0.3712], ["O", "16n", 0.0436, 0.1889, 0.2672]], "relaxed_in": "r²SCAN", "starting_structure": "a measured one from the Crystallography Open Database"}, "values": {"net_doping_per_cm3": [1e+18, 1e+19, 1e+20, 1e+21], "seebeck_coefficient_microvolt_per_K": {"300 K": [-408, -217, -70, null], "600 K": [-498, -302, -127, null], "900 K": [-552, -355, -170, null]}, "seebeck_coefficient_with_scattering_by_density_of_states_microvolt_per_K": {"300 K": [-363, -176, -46, null], "600 K": [-451, -257, -91, null], "900 K": [-503, -306, -127, null]}, "seebeck_coefficient_by_axis_microvolt_per_K": {"a": {"300 K": [-408, -217, -70, null], "600 K": [-498, -302, -127, null], "900 K": [-552, -355, -170, null]}, "c": {"300 K": [-408, -217, -71, null], "600 K": [-498, -303, -128, null], "900 K": [-552, -355, -170, null]}}, "conductivity_over_relaxation_time_1e18_per_ohm_m_s": {"300 K": [0.054, 0.54, 5.2, null], "600 K": [0.053, 0.52, 5.1, null], "900 K": [0.051, 0.51, 5.0, null]}, "conductivity_over_relaxation_time_by_axis_1e18_per_ohm_m_s": {"a": {"300 K": [0.056, 0.56, 5.4, null], "600 K": [0.055, 0.55, 5.3, null], "900 K": [0.053, 0.53, 5.2, null]}, "c": {"300 K": [0.05, 0.49, 4.8, null], "600 K": [0.048, 0.48, 4.7, null], "900 K": [0.047, 0.47, 4.6, null]}}, "fermi_level_above_the_conduction_band_bottom_eV": {"300 K": [-0.06, 0.01, 0.15, null], "600 K": [-0.17, -0.04, 0.13, null], "900 K": [-0.3, -0.12, 0.1, null]}, "conductivity_mass_in_electron_masses": {"300 K": [0.52, 0.52, 0.54, null], "600 K": [0.54, 0.54, 0.55, null], "900 K": [0.55, 0.55, 0.56, null]}, "seebeck_mass_in_electron_masses": {"300 K": [0.51, 0.52, 0.52, null], "600 K": [0.52, 0.52, 0.52, null], "900 K": [0.52, 0.52, 0.53, null]}, "highest_power_factor_over_relaxation_time_1e10_W_per_m_K2_s": {"300 K": 3.0, "600 K": 8.3, "900 K": 15}, "doping_at_that_power_factor_per_cm3": {"300 K": 3e+19, "600 K": 9e+19, "900 K": 2e+20}, "seebeck_coefficient_at_that_power_factor_microvolt_per_K": {"300 K": -133, "600 K": -132, "900 K": -133}, "gap_of_these_bands_eV": 6.35}, "ground_state": {"method": "r²SCAN", "program": "dft", "energy_above_hull_meV_per_atom": 0, "magnetic_order": "none"}, "notes_on_the_results": {"notes": ["The bands have a gap of 6.35 eV, against a gap of 6.35 eV without spin–orbit coupling.", "Within 0.3 eV of their bottom, the conduction bands have minima at Γ (one valley).", "The sums count the calculated bands' states within 1.2 eV of the band edges, with BoltzTraP2's limit on the Fermi function's argument (fd._FD_XMAX) set to 60. For the second set, our script finds the mean squared velocity at each energy in bins of 0.005 meV, on up to eight randomly shifted k-meshes.", "BoltzTraP2 interpolated the bands from 314 k-points that symmetry leaves distinct, and misses further points near the edges by about 1 meV. The crystal's lattice planes lie up to 9.6 Å apart, so each k-point near a band edge was put on a line of 16 across the zone, at right angles to those planes. As a check, the sums were repeated with lines of half as many, with other random shifts. That changes the given tables of Seebeck coefficients and conductivities by 2% or less, with a coefficient's size taken as at least 86 μV/K and at most 500.", "A null Seebeck coefficient at one doping is where the Fermi level would lie over 0.5 eV beyond the gap, which wasn't calculated."]}, "run_times": {"this_property": ["r²SCAN+SOC single point with band energies, 3 runs (38 atoms, 24 k-points): from 17 s (bands at 18 k-points) to 1.9 min (bands at 41 k-points) on 16 vCPUs, summing to 3.0 min.", "r²SCAN+SOC single point with band energies, 2 runs (38 atoms, 24 k-points, bands at 131 k-points): 2.5 to 5.3 min each on 16 vCPUs (Intel Xeon).", "BoltzTraP2, band interpolation and Boltzmann transport, 2 runs (38 atoms, 24 bands): 33 s (158 irreducible k-points) and 36 s (314 irreducible k-points) on 4 vCPUs (AMD EPYC).", "BoltzTraP2, band interpolation and search for valleys (38 atoms, 24 bands, 58 irreducible k-points): 2 s on 4 vCPUs (Intel Xeon).", "Together these used 3.0 vCPU-hours."]}}